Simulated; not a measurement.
{"formula": "PbO2", "space_group": "I4/m", "property": "Bader charges", "method": {"name": "r²SCAN, with Bader's analysis of the density", "program": "our DFT code", "known_error": "In our tests on over 100 crystals, our DFT code's and VASP's mean charges of an element differed by 0.01 e in the median, and by about 0.3 e at most, in perchlorates, where our DFT code's match a calculation with all the electrons."}, "notes": ["Sites are numbered by element in the order of the structure's list, and are given only where an element's atoms differ by 0.05 e or more.", "A Bader charge is not an oxidation state: in a salt it's usually smaller, and in an alloy it also counts how the atoms share the space.", "Our own script averages the atoms' charges, and gives any maximum of the density on a bond between two like atoms of a non-metal or metalloid to those atoms.", "The values leave out spin–orbit coupling."], "caution": "The crystal's structure or ground state is in some doubt; see the notes after the results.", "values": {"mean_charges_e": {"Pb": 2.15, "O": -1.07}, "charges_of_unlike_sites_e": {"O1": -1.1, "O2": -1.05}, "mean_basin_volumes_Å3": {"Pb": 14.5, "O": 15.7}}, "structure": {"cell": {"a": 11.205, "c": 3.379}, "sites": [["Pb", "8h", 0.1509, 0.3351, 0], ["O", "8h", 0.0413, 0.6596, 0], ["O", "8h", 0.2893, 0.6559, 0]], "relaxed_in": "r²SCAN", "starting_structure": "a calculated one from the Alexandria database"}, "ground_state": {"method": "r²SCAN", "program": "our DFT code", "energy_above_hull_meV_per_atom": 76, "magnetic_order": "none"}, "notes_on_the_results": {"notes": ["The basins leave out 13% of the cell, where the density is under 0.001 electrons per bohr³.", "The remaining notes are on the crystal's structure and ground state.", "The crystal lies 76 meV per atom above another structure of this formula, a measured one (COD 9014175) in space group P4_2/mnm.", "At its size, the gap in r²SCAN is typically 20 to 40% too narrow, by our tests, and can be under half the real one."]}, "run_times": {"this_property": ["Our DFT code, r²SCAN single point with Bader charges (12 atoms, 192 k-points): 15 s on 4 vCPUs (AMD EPYC)."]}}